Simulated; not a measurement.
{"formula": "Sr2MgBi2", "space_group": "Cmc2_1", "property": "phonon spectrum", "method": {"name": "harmonic phonons by finite displacements in r²SCAN+rVV10", "program": "The DFT code for the forces and phonopy 4.13 for the interpolation, with our own scripts for the force constants and sums", "known_error": "In our tests of r²SCAN on insulators without moments, the highest optical frequency at Γ, without any longitudinal shift, was typically 1.3% from the measured one (91 crystals) and the entropy at 298 K 1.2% (62), with nine in ten within about 6 and 4%, but one soft polar mode was 30% too low."}, "notes": ["The force constants are from frozen waves at 6 distinct wavevectors, on a superlattice that is at least 9 Å across.", "The LO–TO splitting is from Born charges and ε∞ found by perturbation theory with r²SCAN.", "The optical frequencies at Γ are without the shift of the longitudinal modes.", "On a superlattice under 10 Å across the displacements may be off by 5% or more, since it has few of the long waves on which they rest.", "The sums over the modes are given whether or not the crystal survives to each temperature, and leave out anharmonicity and thermal expansion.", "An instability between the calculated wavevectors could be missed, as could a weak one to a uniform strain.", "The Debye temperature is that of a Debye spectrum with the same mean frequency, and can lie far from the usual one, which rests on the sound waves.", "The dispersion's lines are in the reciprocal axes of the conventional cell, and run from Γ up to the wave that doubles the primitive cell. A point with * is interpolated, which is least sure for the lowest branches, and can make a real mode imaginary. At ζ = 0 the longitudinal modes have their shift for that direction. On a superlattice under 10 Å across, a low mode with * can be off by half or more, as one was in our test of HfVGe.", "Wavevectors q are in the reciprocal axes of the conventional cell. After ≡ comes the shortest equivalent one.", "The vibrations are calculated without spin–orbit coupling, which can shift them with such heavy atoms.", "The remaining notes are on the crystal's structure and ground state.", "The ground state's two gaps alone don't show whether spin–orbit coupling has inverted the bands.", "Without spin–orbit coupling, the gap in r²SCAN+rVV10 of a compound of Pb, Bi or Po can be far wider than the real one, as it is in PbTe and Bi₂Te₃.", "With spin–orbit coupling a gap in r²SCAN+rVV10 is usually too narrow, unless the bands are inverted, so it needn't be nearer the real one than the gap without."], "values": {"has_imaginary_modes": false, "highest_frequency_cm-1": 258, "optical_frequencies_at_gamma_cm-1": [47, 49, 54, 57, 66, 69, 72, 74, 81, 82, 87, 94, 98, 105, 106, 109, 113, 114, 121, 124, 131, 155, 187, 227, 232, 238, 238], "highest_longitudinal_frequency_at_gamma_cm-1": 248, "frequencies_at_zone_boundary_cm-1": {"q = (1, 0, 1/2) ≡ (0, 1, 1/2)": [17, 17, 48, 48, 56, 56, 60, 60, 60, 60, 75, 75, 90, 90, 98, 98, 109, 109, 110, 110, 114, 114, 132, 132, 175, 175, 234, 234, 238, 238], "q = (0, 0, 1/2)": [19, 19, 39, 39, 40, 40, 62, 62, 70, 70, 81, 81, 91, 91, 94, 94, 105, 105, 115, 115, 117, 117, 128, 128, 177, 177, 235, 235, 238, 238], "q = (1, 0, 0) ≡ (0, 1, 0)": [23, 36, 39, 45, 46, 54, 57, 57, 62, 73, 75, 79, 80, 82, 97, 100, 105, 109, 111, 112, 119, 122, 132, 132, 158, 183, 231, 232, 238, 238], "q = (1/2, 1/2, 1/2)": [25, 25, 52, 52, 58, 58, 65, 65, 74, 74, 79, 79, 87, 87, 100, 100, 107, 107, 113, 113, 116, 116, 124, 124, 174, 174, 219, 219, 255, 255], "q = (1/2, 1/2, 0)": [42, 43, 48, 55, 57, 63, 68, 70, 70, 72, 73, 81, 82, 90, 99, 100, 101, 108, 108, 112, 113, 117, 118, 135, 165, 179, 211, 224, 249, 258]}, "dispersion_cm-1": {"(ζ, 0, 0)": {"ζ = 0": [0, 0, 0, 47, 49, 54, 57, 66, 69, 72, 74, 81, 82, 87, 96, 98, 105, 106, 109, 113, 114, 124, 131, 140, 155, 187, 227, 232, 238, 248], "ζ = 1/2*": [43, 43, 48, 50, 61, 62, 67, 68, 70, 74, 75, 78, 83, 88, 100, 101, 103, 106, 107, 111, 115, 117, 119, 135, 165, 179, 211, 224, 249, 258], "ζ = 1": [23, 36, 39, 45, 46, 54, 57, 57, 62, 73, 75, 79, 80, 82, 97, 100, 105, 109, 111, 112, 119, 122, 132, 132, 158, 183, 231, 232, 238, 238]}, "(0, ζ, 0)": {"ζ = 0": [0, 0, 0, 47, 49, 54, 57, 66, 69, 72, 74, 81, 83, 89, 94, 98, 105, 106, 113, 114, 121, 121, 130, 136, 155, 188, 232, 232, 238, 238], "ζ = 1/2*": [14, 21, 28, 45, 51, 55, 59, 59, 65, 74, 75, 78, 82, 86, 96, 99, 105, 107, 112, 114, 120, 122, 131, 135, 156, 186, 231, 232, 238, 238], "ζ = 1": [23, 36, 39, 45, 46, 54, 57, 57, 62, 73, 75, 79, 80, 82, 97, 100, 105, 109, 111, 112, 119, 122, 132, 132, 158, 183, 231, 232, 238, 238]}, "(0, 0, ζ)": {"ζ = 0": [0, 0, 0, 48, 49, 54, 57, 66, 72, 72, 74, 82, 82, 87, 94, 98, 105, 108, 109, 114, 121, 124, 124, 131, 166, 187, 227, 233, 238, 238], "ζ = 1/4*": [14, 20, 22, 41, 44, 51, 53, 67, 71, 72, 77, 82, 85, 90, 94, 95, 106, 108, 109, 115, 119, 121, 126, 130, 170, 184, 231, 235, 238, 238], "ζ = 1/2": [19, 19, 39, 39, 40, 40, 62, 62, 70, 70, 81, 81, 91, 91, 94, 94, 105, 105, 115, 115, 117, 117, 128, 128, 177, 177, 235, 235, 238, 238]}}, "density_of_states": {"bin_width_cm-1": 20, "percent_of_modes": [1, 6, 13, 19, 12, 22, 8, 0, 5, 1, 1, 6, 5]}, "mean_frequency_cm-1": 109, "mean_frequency_by_element_cm-1": {"Sr": 100, "Mg": 203, "Bi": 71}, "debye_temperature_of_the_mean_frequency_K": 209, "widest_gap_cm-1": 23, "branch_groups": [{"branches": 24, "range_cm-1": [0, 140], "kinetic_energy_percent": {"Bi": 49, "Sr": 48}}, {"branches": 2, "range_cm-1": [155, 188], "kinetic_energy_percent": {"Mg": 83, "Sr": 12}}, {"branches": 4, "range_cm-1": [211, 258], "kinetic_energy_percent": {"Mg": 93}}], "zero_point_energy_meV_per_atom": 20.3, "vibrational_free_energy_meV_per_atom": {"50 K": 19, "100 K": 11, "200 K": -19, "298 K": -61, "600 K": -233, "1000 K": -520}, "vibrational_entropy_J_per_K_mol_atoms": {"50 K": 9.0, "100 K": 20.6, "200 K": 35.8, "298 K": 45.4, "600 K": 62.5, "1000 K": 75.2}, "isochoric_heat_capacity_J_per_K_mol_atoms": {"50 K": 13.2, "100 K": 20.0, "200 K": 23.4, "298 K": 24.2, "600 K": 24.8, "1000 K": 24.9}, "isochoric_specific_heat_at_298_K_J_per_g_K": 0.196, "mean_on_site_force_constant_N_per_m": {"Sr": 57, "Mg": 63, "Bi": 75}, "rms_displacement_along_one_axis_at_298_K_Å": {"Sr": 0.134, "Mg": 0.125, "Bi": 0.12}, "rms_displacement_along_one_axis_at_0_K_Å": {"Sr": 0.048, "Mg": 0.063, "Bi": 0.038}, "rms_displacement_by_axis_at_298_K_Å": {"Sr": {"a": 0.114, "b": 0.131, "c": 0.154}, "Mg": {"a": 0.11, "b": 0.125, "c": 0.14}, "Bi": {"a": 0.097, "b": 0.114, "c": 0.145}}}, "structure": {"cell": {"a": 4.862, "b": 18.159, "c": 7.985}, "sites": [["Sr", "4a", 0, 0.0268, 0], ["Sr", "4a", 0, 0.2021, 0.3256], ["Mg", "4a", 0, 0.4047, 0.158], ["Bi", "4a", 0, 0.1725, 0.7499], ["Bi", "4a", 0, 0.4345, 0.7861]], "relaxed_in": "r²SCAN+rVV10", "starting_structure": "a calculated one from the Open Quantum Materials Database"}, "ground_state": {"method": "r²SCAN+rVV10", "program": "dft", "energy_above_hull_meV_per_atom": 0, "magnetic_order": "none"}, "notes_on_the_results": {"notes": ["The zone's boundary is listed only where a wave doubles the cell. The softest mode there has 62% of its kinetic energy on Bi and 36% on Sr. Sr moves furthest."]}, "run_times": {"this_property": ["r²SCAN+rVV10 single point, 81 runs: from 14 s (10 atoms, 192 k-points) to 56 s (20 atoms, 96 k-points) on 16 vCPUs (AMD EPYC), summing to 53 min.", "r²SCAN DFPT permittivity and Born charges with their ground state (10 atoms, 60 k-points, 405-point k-mesh for the density and further k-points of its own for the field's response): 2.3 min on 16 vCPUs (AMD EPYC).", "phonopy, phonon spectrum and thermal properties from given force constants (10 atoms): 2 s on 4 vCPUs (Intel Xeon).", "phonopy, phonon density of states from given force constants (10 atoms): 1 s on 4 vCPUs (Intel Xeon).", "phonopy, phonon dispersion from given force constants (10 atoms): 1 s on 4 vCPUs (Intel Xeon).", "Together these used 15 vCPU-hours."]}}